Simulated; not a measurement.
{"formula": "Li4ZnN3H3", "space_group": "Imm2", "property": "electric field gradients and quadrupole couplings", "method": {"name": "r²SCAN", "program": "dft", "known_error": "In our tests on 74 crystals, 83 quadrupole couplings of various elements lay typically 10% from the measured ones, and within 25% four times in five, though small ones can be far off."}, "notes": ["The gradients are for atoms at rest. Vzz is the tensor's principal value of largest size. A coupling is the size of eQVzz/h, for the isotope's tabulated quadrupole moment Q (Stone, IAEA, INDC(NDS)-0833, 2021). A site's number counts its element's sites in the structure's order.", "Our tests had no ²H, and no ¹⁴N in a molecule. Where water or a CH₃, NH₃ or NH₄ group turns, a measured coupling is an average, and can be far smaller.", "The remaining notes are on the crystal's structure and ground state.", "The gap in r²SCAN is typically 20 to 30% too narrow, by our tests."], "caution": "Some of these results are doubtful; see the notes after them.", "values": {"sites": {"Li1": {"Vzz_1e21_V_per_m2": -0.127, "asymmetry": 0.77, "isotope": "7Li", "quadrupole_coupling_size_MHz": 0.123, "highest_NQR_line_MHz": 0.067}, "Li2": {"Vzz_1e21_V_per_m2": 0.044, "asymmetry": 0.54, "isotope": "7Li", "quadrupole_coupling_size_MHz": 0.043, "highest_NQR_line_MHz": 0.022}, "Zn": {"Vzz_1e21_V_per_m2": -3.68, "asymmetry": 0.19, "isotope": "67Zn", "quadrupole_coupling_size_MHz": 10.9, "highest_NQR_line_MHz": 3.23}, "N1": {"Vzz_1e21_V_per_m2": -5.65, "asymmetry": 0.96, "Vzz_axis": "along b", "isotope": "14N", "quadrupole_coupling_size_MHz": 2.79, "highest_NQR_line_MHz": 2.77}, "N2": {"Vzz_1e21_V_per_m2": 4.95, "asymmetry": 0.67, "Vzz_axis": "towards a neighbouring H", "isotope": "14N", "quadrupole_coupling_size_MHz": 2.45, "highest_NQR_line_MHz": 2.25}, "H1": {"Vzz_1e21_V_per_m2": 3.75, "asymmetry": 0.06, "isotope": "2H", "quadrupole_coupling_size_MHz": 0.259, "highest_NQR_line_MHz": 0.199}, "H2": {"Vzz_1e21_V_per_m2": 3.66, "asymmetry": 0.01, "isotope": "2H", "quadrupole_coupling_size_MHz": 0.253, "highest_NQR_line_MHz": 0.191}}}, "structure": {"cell": {"a": 3.59, "b": 10.448, "c": 4.697}, "sites": [["Li", "4d", 0, 0.3183, 0], ["Li", "4d", 0, 0.333, 0.4986], ["Zn", "2a", 0, 0, 0.0342], ["N", "2b", 0, 0.5, 0.7332], ["N", "4d", 0, 0.165, 0.761], ["H", "2b", 0, 0.5, 0.9504], ["H", "4d", 0, 0.1052, 0.5879]], "relaxed_in": "r²SCAN", "starting_structure": "a calculated one, made by putting other elements into a structure from the Materials Project or the Crystallography Open Database and relaxing it with the learned potential PET-OMat"}, "ground_state": {"method": "r²SCAN", "program": "dft", "energy_above_hull_meV_per_atom": 1, "magnetic_order": "none"}, "notes_on_the_results": {"notes": ["By Löwdin's projections, N1's p orbital along the axis of Vzz holds 1.79 electrons, and the two across it 1.51 each on average; N2's p orbital along the axis of Vzz holds 1.38 electrons, and the two across it 1.73 each on average. These counts move charge from anions to cations, so they compare only between sites with like neighbours, and to about 0.03 electron. In our tests such counts followed large changes of a gradient, but not always those of about 10%.", "Where the asymmetry is near 1, Vzz's sign and axis say little."]}, "run_times": {"this_property": ["r²SCAN single point with electric field gradients (11 atoms, 480 k-points): 19 s on 4 vCPUs (Intel Xeon).", "r²SCAN single point (11 atoms, 480 k-points): 23 s on 4 vCPUs (Intel Xeon).", "Together these used 2.8 vCPU-minutes."]}}